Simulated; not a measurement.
{"material": "amorphous Sn₀.₇Hf₀.₃O₂ on GaN", "family": "amorphous insulators on GaN and silicon carbide", "design": {"channel": "GaN", "host": "Sn", "guest": "Hf", "share": 0.3, "nitrogen": 0}, "what": "one cell of amorphous Sn₀.₇Hf₀.₃O₂", "formula": "Hf11Sn25O72", "method": "Quenched from the melt with the learned potential PET-MAD, which also gave the vibrations, and relaxed with its cell in r²SCAN (our DFT code). The gap with vibrations is from one snapshot, so its difference from the gap at rest is noisy. A gap is at Γ. It passes over one filled level for every 20 anions, and up to as many empty ones that are spread over fewer than ten atoms. The optical permittivity is from r²SCAN in VASP.", "check_against_measurements": {"summary": "Barriers for holes were compared with 18 photoemission values from three groups, mostly of simple oxides on GaN. A change of insulator within one group's values was 0.63 eV off, against 1.03 eV for predicting no change, but among the metal oxides alone it was hardly better than predicting no change. Barriers for electrons failed the same check (1.6 eV off, no better than no change), and oxynitrides, the interface's own dipole and the other properties are unchecked.", "properties": {"barrier for holes": {"bar": "missed, with an error in a change of 0.63 eV, where 0.5 was allowed and predicting no change gives 1.03", "least_change_taken_as_resolved": "0.65 eV"}}, "failed": {"barrier for electrons": "an error in a change of 1.63 eV, against a bar of 0.50 and 1.60 for predicting no change"}}, "known_limit": "Against 12 measured cases on GaN and SiC, ten of this method's conduction edges were within about 0.8 eV, as often high as low. MgO's was about 3 eV too low, and that of an oxide of Al and Ti 1.5 eV too high. So a change in the barrier for electrons between insulators was no better than predicting none.", "caveats": ["By our own rule, a cell is partly crystallised if its cations' strongest Bragg peak is over half a perfect crystal's. Glassy ones have 0.15 to 0.4 of it, and some lie between.", "The hybrid's gaps of these glasses can miss those of real films by about 2 eV either way. Silica's is 9.9 eV against a measured 8.9 (Afanas'ev and Stesmans, 2000), and MgO's barriers on GaN are 2.3 eV for holes and 0.1 for electrons, against a measured 1.2 and 2.8 (Supardan and colleagues, 2019)."], "quench_ps": 14.1, "partly_crystallised": false, "density_g_cm3": 6.456, "optical_permittivity_zz": 3.695, "gap_ev": {"r2scan": 2.212, "hse06": 3.23, "dielectric_dependent_pbe0": 4.164, "dielectric_dependent_pbe0_with_vibrations": 4.102}, "cations": {"Hf": {"anions_around": 6.364, "median_bond_angstrom": 2.123}, "Sn": {"anions_around": 5.4, "median_bond_angstrom": 2.047}}, "largest_force_left_ev_angstrom": 0.035, "structure_from_learned_potential": {"lattice_angstrom": [[11.64, 0.0, 0.0], [0.0, 11.64, 0.0], [0.0, 0.0, 11.64]], "sites_fractional": [["Sn", 0.6401, 0.1329, 0.4413], ["O", 0.2474, 0.2059, 0.131], ["O", 0.0701, 0.6814, 0.9082], ["Sn", 0.6783, 0.3769, 0.5606], ["Sn", 0.6393, 0.6614, 0.3716], ["Sn", 0.9818, 0.7542, 0.7766], ["O", 0.4194, 0.7257, 0.1419], ["Sn", 0.9387, 0.6597, 0.2318], ["Sn", 0.9321, 0.1894, 0.5837], ["O", 0.2942, 0.2605, 0.8948], ["Hf", 0.8763, 0.2109, 0.2839], ["O", 0.6956, 0.4474, 0.0225], ["O", 0.9695, 0.2046, 0.4249], ["Hf", 0.3995, 0.8567, 0.0149], ["Sn", 0.4336, 0.1346, 0.8851], ["Hf", 0.9463, 0.4702, 0.7288], ["Sn", 0.4252, 0.0231, 0.6353], ["O", 0.3114, 0.6944, 0.8053], ["Sn", 0.1027, 0.9893, 0.6245], ["O", 0.2723, 0.9513, 0.6274], ["O", 0.7522, 0.2174, 0.5565], ["O", 0.4036, 0.4021, 0.0824], ["O", 0.3517, 0.0015, 0.9484], ["Sn", 0.7872, 0.8241, 0.0003], ["O", 0.919, 0.3147, 0.6871], ["O", 0.6679, 0.9863, 0.5216], ["Hf", 0.2259, 0.2869, 0.7303], ["O", 0.9041, 0.5083, 0.1508], ["O", 0.0907, 0.8999, 0.2074], ["O", 0.5276, 0.0084, 0.7734], ["O", 0.7801, 0.6143, 0.2846], ["O", 0.7146, 0.9631, 0.0603], ["O", 0.5439, 0.0832, 0.3031], ["O", 0.7156, 0.6799, 0.9704], ["Sn", 0.7978, 0.8986, 0.5814], ["O", 0.351, 0.152, 0.728], ["O", 0.5256, 0.8055, 0.9187], ["O", 0.0787, 0.3179, 0.0166], ["O", 0.1029, 0.4156, 0.7892], ["Sn", 0.2451, 0.347, 0.0322], ["O", 0.1942, 0.7505, 0.5146], ["O", 0.9978, 0.1502, 0.191], ["O", 0.5615, 0.2451, 0.8703], ["O", 0.4732, 0.1774, 0.0591], ["Sn", 0.2914, 0.7749, 0.655], ["O", 0.1503, 0.5356, 0.4543], ["O", 0.1143, 0.8559, 0.7313], ["O", 0.264, 0.0229, 0.2404], ["O", 0.2411, 0.7863, 0.0296], ["Hf", 0.7344, 0.4441, 0.2104], ["O", 0.3663, 0.6184, 0.5974], ["O", 0.76, 0.0822, 0.309], ["Hf", 0.5513, 0.3465, 0.0048], ["O", 0.668, 0.5387, 0.4981], ["O", 0.7379, 0.8538, 0.7366], ["Sn", 0.131, 0.0689, 0.1398], ["O", 0.4705, 0.9465, 0.1565], ["O", 0.2624, 0.7339, 0.3003], ["O", 0.9075, 0.5463, 0.5649], ["O", 0.4721, 0.6902, 0.3986], ["O", 0.228, 0.5222, 0.0023], ["O", 0.8281, 0.2966, 0.1304], ["Sn", 0.4537, 0.421, 0.2562], ["O", 0.9008, 0.7881, 0.1224], ["O", 0.3109, 0.4548, 0.7678], ["O", 0.7935, 0.3557, 0.3417], ["O", 0.457, 0.8429, 0.6367], ["O", 0.6034, 0.6506, 0.726], ["Sn", 0.646, 0.9785, 0.2128], ["Sn", 0.1881, 0.8877, 0.3535], ["Sn", 0.0423, 0.6503, 0.5179], ["Sn", 0.7579, 0.6286, 0.6191], ["O", 0.8466, 0.6355, 0.7731], ["O", 0.5849, 0.5364, 0.2582], ["Hf", 0.2587, 0.6423, 0.1384], ["Sn", 0.4587, 0.5282, 0.7192], ["O", 0.6187, 0.8253, 0.2874], ["Hf", 0.304, 0.5969, 0.4259], ["O", 0.4174, 0.4613, 0.4264], ["Hf", 0.0684, 0.8232, 0.0409], ["O", 0.2719, 0.3079, 0.5723], ["O", 0.7227, 0.754, 0.5055], ["O", 0.9181, 0.0195, 0.6223], ["Hf", 0.7094, 0.5413, 0.8769], ["O", 0.0746, 0.6159, 0.6957], ["O", 0.5156, 0.3869, 0.6306], ["Sn", 0.1916, 0.5689, 0.8357], ["O", 0.097, 0.1577, 0.6665], ["O", 0.3896, 0.2648, 0.3164], ["O", 0.3084, 0.5221, 0.2519], ["O", 0.4788, 0.136, 0.5229], ["O", 0.3564, 0.9126, 0.4054], ["O", 0.9268, 0.7802, 0.6085], ["O", 0.8758, 0.4553, 0.8906], ["Sn", 0.437, 0.8182, 0.29], ["O", 0.0904, 0.6683, 0.1501], ["O", 0.9917, 0.7288, 0.3758], ["O", 0.0882, 0.9743, 0.4572], ["Sn", 0.4187, 0.3035, 0.4947], ["Sn", 0.932, 0.3873, 0.034], ["Hf", 0.3975, 0.1294, 0.2046], ["O", 0.7431, 0.4629, 0.7004], ["O", 0.5876, 0.3009, 0.4317], ["O", 0.5417, 0.4851, 0.87], ["O", 0.0968, 0.9857, 0.9989], ["O", 0.592, 0.335, 0.1816], ["O", 0.9254, 0.8558, 0.9067], ["Sn", 0.5731, 0.8321, 0.7623]]}, "structure_after_r2scan": {"lattice_angstrom": [[11.724, 0.059, -0.105], [0.059, 11.554, -0.251], [-0.105, -0.251, 11.558]], "sites_fractional": [["Sn", 0.6421, 0.1311, 0.4401], ["O", 0.2503, 0.203, 0.1215], ["O", 0.0697, 0.6812, 0.9127], ["Sn", 0.6805, 0.379, 0.5545], ["Sn", 0.6382, 0.6643, 0.3731], ["Sn", 0.9819, 0.7536, 0.7809], ["O", 0.4165, 0.7264, 0.141], ["Sn", 0.9351, 0.6582, 0.2323], ["Sn", 0.933, 0.1861, 0.5839], ["O", 0.2966, 0.257, 0.8868], ["Hf", 0.874, 0.212, 0.284], ["O", 0.6957, 0.4406, 0.0198], ["O", 0.9686, 0.1999, 0.4256], ["Hf", 0.3943, 0.8494, 0.0069], ["Sn", 0.4327, 0.1257, 0.87], ["Hf", 0.9493, 0.4685, 0.7342], ["Sn", 0.4197, 0.011, 0.6069], ["O", 0.3103, 0.7028, 0.8203], ["Sn", 0.1027, 0.9874, 0.6383], ["O", 0.2698, 0.9463, 0.6464], ["O", 0.7553, 0.2182, 0.553], ["O", 0.4016, 0.399, 0.08], ["O", 0.3537, 0.9943, 0.9381], ["Sn", 0.7852, 0.8205, 0.9994], ["O", 0.9189, 0.3113, 0.6934], ["O", 0.6714, 0.9843, 0.5167], ["Hf", 0.2305, 0.2836, 0.7213], ["O", 0.9065, 0.5006, 0.1547], ["O", 0.0841, 0.9144, 0.2168], ["O", 0.5224, 0.0065, 0.7541], ["O", 0.775, 0.6173, 0.2784], ["O", 0.712, 0.962, 0.0589], ["O", 0.5432, 0.0847, 0.2992], ["O", 0.7131, 0.6746, 0.9792], ["Sn", 0.7968, 0.8992, 0.5876], ["O", 0.3508, 0.1483, 0.7117], ["O", 0.5287, 0.8097, 0.9153], ["O", 0.0805, 0.3172, 0.004], ["O", 0.1076, 0.417, 0.7861], ["Sn", 0.2448, 0.3444, 0.026], ["O", 0.195, 0.7449, 0.5229], ["O", 0.0087, 0.1802, 0.1916], ["O", 0.5565, 0.2403, 0.8612], ["O", 0.4748, 0.1723, 0.0492], ["Sn", 0.2896, 0.772, 0.6662], ["O", 0.154, 0.5338, 0.4433], ["O", 0.11, 0.8582, 0.7441], ["O", 0.2649, 0.0308, 0.2478], ["O", 0.2343, 0.7903, 0.0382], ["Hf", 0.7326, 0.4436, 0.2067], ["O", 0.3647, 0.6143, 0.6046], ["O", 0.7601, 0.0809, 0.3043], ["Hf", 0.549, 0.3431, 0.9989], ["O", 0.6706, 0.5397, 0.4963], ["O", 0.7345, 0.8566, 0.7399], ["Sn", 0.1295, 0.0772, 0.1451], ["O", 0.4642, 0.9451, 0.1533], ["O", 0.2664, 0.7512, 0.3055], ["O", 0.9101, 0.5411, 0.5688], ["O", 0.4717, 0.6968, 0.4005], ["O", 0.2282, 0.5224, 0.0043], ["O", 0.8228, 0.289, 0.1249], ["Sn", 0.4539, 0.4222, 0.2544], ["O", 0.8972, 0.7875, 0.126], ["O", 0.3153, 0.4567, 0.7699], ["O", 0.7944, 0.3585, 0.3406], ["O", 0.4527, 0.8307, 0.6291], ["O", 0.6055, 0.6489, 0.7269], ["Sn", 0.6429, 0.976, 0.2094], ["Sn", 0.1936, 0.9067, 0.3557], ["Sn", 0.044, 0.6425, 0.5184], ["Sn", 0.7616, 0.6291, 0.6227], ["O", 0.8483, 0.6356, 0.78], ["O", 0.5837, 0.5363, 0.2588], ["Hf", 0.2558, 0.647, 0.1407], ["Sn", 0.4624, 0.5253, 0.7205], ["O", 0.6157, 0.8285, 0.2892], ["Hf", 0.3059, 0.6016, 0.429], ["O", 0.418, 0.4632, 0.4268], ["Hf", 0.0632, 0.8261, 0.0481], ["O", 0.275, 0.3071, 0.5637], ["O", 0.7212, 0.7534, 0.5107], ["O", 0.9191, 0.0193, 0.6275], ["Hf", 0.7114, 0.5359, 0.8782], ["O", 0.0787, 0.6166, 0.6966], ["O", 0.5203, 0.3858, 0.6269], ["Sn", 0.1942, 0.5701, 0.838], ["O", 0.099, 0.16, 0.6679], ["O", 0.3914, 0.2664, 0.3094], ["O", 0.312, 0.5305, 0.253], ["O", 0.4845, 0.1376, 0.5205], ["O", 0.3646, 0.9293, 0.4221], ["O", 0.9227, 0.7776, 0.6149], ["O", 0.8787, 0.4533, 0.8955], ["Sn", 0.4366, 0.8242, 0.2933], ["O", 0.0886, 0.6743, 0.159], ["O", 0.9812, 0.722, 0.3842], ["O", 0.0927, 0.9774, 0.4691], ["Sn", 0.4216, 0.3034, 0.4892], ["Sn", 0.9314, 0.3744, 0.0356], ["Hf", 0.4003, 0.1289, 0.1937], ["O", 0.745, 0.4625, 0.6995], ["O", 0.5891, 0.2996, 0.4255], ["O", 0.5433, 0.4845, 0.8709], ["O", 0.0912, 0.9873, 0.0047], ["O", 0.5915, 0.3345, 0.178], ["O", 0.9219, 0.8561, 0.9128], ["Sn", 0.5699, 0.833, 0.7569]]}, "run_times": ["r²SCAN and HSE06 on the channel's crystal in our DFT code (4 atoms): 11 s on 16 vCPUs (Intel Xeon).", "melt, quench and vibrations of the glass with PET-MAD, 6 runs (108 atoms): 1,080 to 2,006 s each on 4 vCPUs (AMD EPYC, Intel Xeon).", "r²SCAN relaxation of the glass in our DFT code, 6 runs (108 atoms): 212 to 473 s each on 16 vCPUs (Intel Xeon).", "levels of the glass in our DFT code, once with HSE06 and twice with dielectric-dependent PBE0, 6 runs (108 atoms): 682 to 1,866 s each on 16 vCPUs (Intel Xeon).", "melt and quench of the insulator on the channel with PET-MAD, 10 runs (288 atoms): 807 to 1,310 s each on 16 vCPUs (AMD EPYC, Intel Xeon).", "r²SCAN relaxation of the stack in our DFT code, 10 runs (378 atoms): 413 to 1,434 s each on 16 vCPUs (Intel Xeon)."]}